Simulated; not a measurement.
{"formula": "Zr6SnBi2", "space_group": "P-62m", "property": "relaxed structure and formation energy", "method": {"name": "r²SCAN", "program": "our DFT code", "known_error": "On compounds other than oxides and halides in our tests, it missed measured formation enthalpies by 0.06 eV per atom and volumes by 1.6% on average. Its competing phases and elements may have used any of our builds. Put on one zero, their energies agreed within 0.13 meV per atom in nine of ten, but about one magnetic run in fifty ended in another state."}, "notes": ["A learned potential took the relaxation's first steps, and DFT finished it. No distortion of lower symmetry was looked for, except any that an order of spins or orbitals brings, so the crystal may be unstable against one.", "The values with spin–orbit coupling rest on a further run, with no atom moved. All the others leave it out. In our tests on four compounds of Pb, formation energies lay 0.12 eV per atom below measured enthalpies on average without the coupling, and 0.03 below with it.", "The hull is built from a list of measured and predicted phases of these elements, in the same method. Most of those were relaxed by a learned potential and then loosely by DFT, which in a few left the potential's cell as it was.", "In our tests the cohesive energies of 22 transition metals missed by 0.4 eV per atom on average, and a compound carries its elements' errors in proportion.", "Without spin–orbit coupling, which lowers free atoms of Tl, Pb, Bi and Po, the cohesive energy is too high.", "The states at the Fermi level are averaged over about 0.1 eV.", "A label such as Zr1 counts that element's sites, in the structure's order.", "The formation energy is relative to ω-Zr (lower in r²SCAN than its usual form), grey Sn and rhombohedral Bi.", "Our list of phases has no other structure of this formula, so none was compared.", "r²SCAN puts grey tin, the reference for Sn, about 0.1 eV per atom too far below white tin, the metal (against the real difference in Mehl et al., arXiv:2010.07168). So a metal's formation energy can be about 0.1 eV too high for each Sn atom, as our fit to measured intermetallics also finds, with a wide scatter. That changes its energy above the hull only where elemental Sn is a competing phase."], "values": {"formation_energy_eV_per_atom": -0.458, "energy_above_hull_meV_per_atom": 9, "cohesive_energy_eV_per_atom": 5.12, "band_gap_eV": 0.0, "states_at_fermi_level_per_eV_per_atom": 0.27, "unenhanced_sommerfeld_coefficient_mJ_per_K2_per_mol_of_atoms": 0.63, "density_g_per_cm3": 8.43, "volume_Å3_per_atom": 23.72, "magnetic_order": "none", "formation_energy_with_spin_orbit_eV_per_atom": -0.437, "band_gap_with_spin_orbit_eV": 0.0, "states_at_fermi_level_with_spin_orbit_per_eV_per_atom": 0.28, "dimensions_of_bonding": 3, "is_polar": false, "nearest_neighbours_Å": {"Zr–Sn": 2.82, "Zr–Bi": 2.96}, "neighbours": {"Zr1": "1 Sn at 3.11 Å, 4 Bi at 3.13 Å and 6 Zr (2 at 3.39 and 4 at 3.41 Å)", "Zr2": "2 Sn at 2.82 Å, 2 Bi at 2.96 Å and 8 Zr (2 at 3.37, 2 at 3.39 and 4 at 3.41 Å)", "Sn": "9 Zr (6 at 2.82 and 3 at 3.11 Å) [tricapped trigonal prism]", "Bi": "9 Zr (3 at 2.96 and 6 at 3.13 Å)"}, "lowest_mixture_of_other_formulas": [{"formula": "Zr2Bi", "space_group": "I4/mmm", "share_of_atoms": 0.556, "formation_energy_eV_per_atom": -0.416, "structure_is_by_analogy": true}, {"formula": "Zr5Sn3", "space_group": "P6_3/mcm", "share_of_atoms": 0.296, "formation_energy_eV_per_atom": -0.633, "structure_is_from": "the Materials Project"}, {"formula": "Zr3Bi", "space_group": "I-4", "share_of_atoms": 0.148, "formation_energy_eV_per_atom": -0.324, "structure_is_from": "the Materials Project"}], "energy_above_that_mixture_meV_per_atom": 9}, "structure": {"cell": {"a": 7.765, "c": 4.088}, "sites": [["Zr", "3f", 0.4008, 0, 0], ["Zr", "3g", 0.7494, 0, 0.5], ["Sn", "1a", 0, 0, 0], ["Bi", "2d", "1/3", "2/3", 0.5]], "relaxed_in": "r²SCAN", "before_relaxation": {"source": "a calculated one from the Alexandria database", "space_group": "P-62m", "cell": {"a": 7.797, "c": 4.09}, "sites": [["Zr", "3f", 0.4002, 0, 0], ["Zr", "3g", 0.7488, 0, 0.5], ["Sn", "1a", 0, 0, 0], ["Bi", "2d", "1/3", "2/3", 0.5]]}}, "repeats": [{"of": "relaxation and ground state", "report": ["VASP relaxed Zr₆SnBi₂ again in r²SCAN, from our DFT code's structure but with its own starting spins, with VASP's own PAW files and energies of the elements. Our DFT code's values are in brackets.", "It has space group P-62m, with a = 7.768 Å (7.765 Å), c = 4.086 Å (4.088 Å), and no atom shifted by more than 0.002 Å within the cell.", "Formation energy: −0.457 eV per atom (−0.458).", "Volume: 23.73 Å³ per atom (23.72).", "Gap: 0.00 eV (0.00)."], "run_times": {"this_calculation": ["The learned potential PET-OMat, finite-difference Hessian to precondition DFT's relaxation (9 atoms): 9 s on 4 vCPUs (AMD EPYC)."]}}], "notes_on_the_results": {"notes": ["No lower state came from starting with parallel spins.", "It has no gap, as the valence and conduction bands overlap, by at least 0.67 eV.", "With spin–orbit coupling it has no gap, as the valence and conduction bands overlap by at least 0.65 eV. Without it there is none, as they overlap by at least 0.67 eV. The two overlaps come from different k-points, so a change in them needn't all be the coupling's."]}, "run_times": {"relaxation_and_ground_state": ["The learned potential PET-MAD, first guess at the structure, which DFT may not use (9 atoms): 11 s on 4 vCPUs (AMD EPYC).", "Our DFT code, r²SCAN single point, 5 runs (9 atoms): from 11 s (225 k-points, light settings) to 26 s (588 k-points) on 4 vCPUs (AMD EPYC), summing to 95 s.", "Our DFT code, r²SCAN relaxation (9 atoms, 250 k-points, 8 steps): 37 s on 4 vCPUs (AMD EPYC).", "Our DFT code, r²SCAN single point with band energies, 2 runs (9 atoms, 250 k-points): 12 s (bands at 120 k-points) and 18 s (bands at 298 k-points) on 16 vCPUs (AMD EPYC).", "Our DFT code, r²SCAN single point with band energies (9 atoms, 250 k-points, bands at 17 k-points): 15 s on 4 vCPUs (AMD EPYC).", "Our DFT code, r²SCAN single point with density of states (9 atoms, 112 k-points, 896-point k-mesh for the density of states): 26 s on 4 vCPUs (AMD EPYC).", "Our DFT code, r²SCAN+SOC single point with density of states (9 atoms, 112 k-points, 896-point k-mesh for the density of states): 25 s on 16 vCPUs (AMD EPYC).", "Our DFT code, r²SCAN+SOC single point with band energies (9 atoms, 112 k-points, bands at 10 k-points): 11 s on 16 vCPUs (AMD EPYC).", "Together these used 30 vCPU-minutes."]}}